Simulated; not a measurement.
{"formula": "Sc5Mg4Al", "space_group": "P4/mmm", "property": "electric field gradients and quadrupole couplings", "method": {"name": "r²SCAN", "program": "dft", "known_error": "In our tests on 74 crystals, none a known magnet or with a U, 83 quadrupole couplings lay typically 10% from the measured ones, but small ones can be far off, and in four salts with nearly degenerate d orbitals Fe's Mössbauer splittings were mostly 1.6 to 3 times too large."}, "notes": ["The gradients are for atoms at rest. Vzz is the tensor's principal value of largest size. A coupling is the size of eQVzz/h, for the isotope's tabulated quadrupole moment Q (Stone, IAEA, INDC(NDS)-0833, 2021). A site's number counts its element's sites in the structure's order.", "The gradients are those of the magnetic state, whose order, uneven filling of the orbitals or slight distortion can give a site a gradient or an asymmetry that the structure's symmetry forbids. Where it makes a site's atoms differ, the largest is given. An NQR line leaves out the hyperfine field of that order, which would split it."], "caution": "Some of these results are doubtful; see the notes after them.", "structure": {"cell": {"a": 3.522, "c": 18.05}, "sites": [["Sc", "1a", 0, 0, 0], ["Sc", "2g", 0, 0, 0.2059], ["Sc", "2g", 0, 0, 0.4099], ["Mg", "2h", 0.5, 0.5, 0.103], ["Mg", "2h", 0.5, 0.5, 0.3075], ["Al", "1d", 0.5, 0.5, 0.5]], "relaxed_in": "r²SCAN", "starting_structure": "a calculated one from the Alexandria database"}, "values": {"sites": {"Sc1": {"Vzz_1e21_V_per_m2": 0.57, "asymmetry": 0.0, "isotope": "45Sc", "quadrupole_coupling_size_MHz": 3.04, "highest_NQR_line_MHz": 0.652}, "Sc2": {"Vzz_1e21_V_per_m2": 0.41, "asymmetry": 0.0, "isotope": "45Sc", "quadrupole_coupling_size_MHz": 2.2, "highest_NQR_line_MHz": 0.472}, "Sc3": {"Vzz_1e21_V_per_m2": -0.35, "asymmetry": 0.0, "isotope": "45Sc", "quadrupole_coupling_size_MHz": 1.86, "highest_NQR_line_MHz": 0.399}, "Mg1": {"Vzz_1e21_V_per_m2": 0.01}, "Mg2": {"Vzz_1e21_V_per_m2": 0.34, "asymmetry": 0.0, "isotope": "25Mg", "quadrupole_coupling_size_MHz": 1.62, "highest_NQR_line_MHz": 0.485}, "Al": {"Vzz_1e21_V_per_m2": -1.04, "asymmetry": 0.0, "Vzz_axis": "along c", "isotope": "27Al", "quadrupole_coupling_size_MHz": 3.68, "highest_NQR_line_MHz": 1.1}}}, "ground_state": {"method": "r²SCAN", "program": "dft", "energy_above_hull_meV_per_atom": 12, "magnetic_order": "ferrimagnetic", "kind_of_order_is_decided_in_this_method": false}, "notes_on_the_results": {"notes": ["By Löwdin's projections, Al's p orbital along the axis of Vzz holds 1.09 electrons, and the two across it 0.86 each on average. These counts move charge from anions to cations, so they compare only between sites with like neighbours, and to about 0.03 electron. In our tests such counts followed large changes of a gradient, but not always those of about 10%.", "At Sc1, Sc2, Sc3, Mg1 and Mg2, a coarser mesh of k-points may change the gradient by up to a quarter, or by 0.04 × 10²¹ V/m² where it is small.", "At Mg1 the asymmetry comes out as 0.00, and 25Mg's coupling and highest NQR line as 0.028 and 0.008 MHz. Only Vzz is given as a value, and it shows only that the gradient is near zero, since in a metal so small a one may be mostly the k-mesh's noise.", "The remaining notes are on the crystal's structure and ground state.", "The magnetic order is undecided, since the lowest states are too close to rank with confidence. DFT often gives a metal weak moments that the real one lacks, so this one's may not be real."]}, "run_times": {"this_property": ["r²SCAN single point with electric field gradients, 2 runs (10 atoms, spin-polarised): 34 s (900 k-points) and 45 s (1,734 k-points) on 16 vCPUs (AMD EPYC).", "r²SCAN single point (10 atoms, 392 k-points, spin-polarised): 30 s on 16 vCPUs (AMD EPYC).", "Together these used 29 vCPU-minutes."]}}